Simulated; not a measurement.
{"formula": "TiMn", "space_group": "Pm-3m", "property": "magnetic ground state among collinear orders", "method": {"name": "r²SCAN", "program": "dft", "known_error": "On metals of V to Ni other than oxides and halides in our tests, it told rightly whether a magnet has a net moment or is an antiferromagnet in 82 of 96, made strong magnets' net moments 14% too large on average, and gave moments to 13 of 22 that have no magnetic order. Its competing phases and elements may have used any of our builds. Put on one zero, their energies agreed within 0.13 meV per atom in nine of ten, but about one magnetic run in fifty ended in another state."}, "notes": ["The moments are spins alone, and a site's is that within a sphere whose radius is about 0.4 of its atom's shortest bond.", "Moments that are too large can reverse the polarisation's sign, as they do in iron.", "In our tests r²SCAN made most magnetic metals' net moments too large, a few by over half. A weak moment can be several times too large, and even a large one may not be real."], "caution": "Some of these results are doubtful; see the notes after them.", "values": {"magnetic_order": "ferrimagnetic", "kind_of_order_is_decided_in_this_method": false, "net_moment_μB_per_formula_unit": 0.94, "magnetisation_T": 0.4, "site_moments_μB": {"Ti": -0.8, "Mn": [2.53, 1.62]}, "spin_polarisation_at_fermi_level_percent": -76, "list_of_orders": [{"order": "the ground state's order (spins opposed in all of the Mn–Ti pairs at 2.62 Å and none of the Mn–Mn pairs at 3.03 Å)", "energy_meV_per_magnetic_atom": 0}, {"order": "spins opposed in 1/3 of the Mn–Mn pairs at 3.03 Å (no moment on Ti)", "energy_meV_per_magnetic_atom": 154}, {"order": "spins opposed in 2/3 of the Mn–Mn pairs at 3.03 Å (no moment on Ti and 1.2 μB on Mn)", "energy_meV_per_magnetic_atom": 217}]}, "structure": {"cell": {"a": 3.029}, "sites": [["Ti", "1a", 0, 0, 0], ["Mn", "1b", 0.5, 0.5, 0.5]], "relaxed_in": "r²SCAN", "starting_structure": "a calculated one, made by putting other elements into a structure from the Materials Project or the Crystallography Open Database and relaxing it with the learned potential PET-OMat"}, "ground_state": {"method": "r²SCAN", "program": "dft", "energy_above_hull_meV_per_atom": 0}, "notes_on_the_results": {"notes": ["By their coarse meshes of k-points, the list's energies can be several meV off.", "The polarisation is averaged over about 0.1 eV, and is negative since it favours the minority spin.", "The magnetic order is undecided, since the lowest states are too close to rank with confidence. The values are for one of them.", "This is the lowest state found from 15 collinear starts. The list's distances and energies, per Mn, are from rougher runs with fewer k-points, on the structure relaxed from parallel spins. With the two compared states relaxed and with the full k-points, the best other state whose large spins aren't parallel, with Mn opposed to Ti, lies 0.8 meV per Mn higher. The list leaves out further states, from +219 up.", "In its magnetic order, a distortion strains the crystal by up to 0.3% and shifts atoms by up to 0.05 Å, which is averaged out in the structure that is given."]}}